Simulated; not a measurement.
{"formula": "YFeSb2", "space_group": "P4/nmm", "property": "plasma frequency and Fermi velocity", "method": {"name": "r²SCAN", "program": "The DFT code and BoltzTraP2 26.3.1", "known_error": "In our tests on 28 metals, its plasma frequencies missed the measured ones by 13% in the median and were mostly too high, most of all in the magnets Fe and FeSn, at 1.7 and 2.6 times the measured."}, "notes": ["BoltzTraP2 interpolated the bands from 1768 irreducible k-points. The sums over the Fermi surface are at 300 K, without spin–orbit coupling. The plasma frequency is Drude's, unscreened. All electrons are taken to have one mean free path λ, which isn't calculated. Correlations that make electrons heavier are left out.", "These are the figures of the magnetic order that is given, and can change much with that order.", "The remaining notes are on the crystal's structure and ground state.", "r²SCAN puts the magnetic metals Cr, Fe and Co too low in energy beside many of their compounds, so one that has been made can seem unstable, most of all where that element is among its competing phases.", "In square sheets of Fe in tetrahedra, r²SCAN gives moments that are too large, and often a gap. Real crystals with such sheets are mostly metals, with smaller moments or, as in FeSe and LiFeAs, no magnetic order.", "r²SCAN can give a metal moments that are too large, or that the real one lacks, and can choose the wrong order."], "caution": "The crystal's structure or ground state is in some doubt; see the notes after the results.", "values": {"plasma_frequency_eV": 4.29, "rms_fermi_velocity_1e5_m_per_s": 6.49, "resistivity_times_mean_free_path_1e-16_ohm_m2": 23.0, "lowest_plasma_frequency_eV": 1.57, "highest_plasma_frequency_eV": 5.14, "resistivity_times_mean_free_path_along_best_axis_1e-16_ohm_m2": 16.8, "resistivity_times_mean_free_path_along_worst_axis_1e-16_ohm_m2": 87.2, "spin_polarisation_of_current_percent": 34}, "structure": {"origin_choice": 2, "cell": {"a": 4.181, "c": 10.576}, "sites": [["Y", "2c", 0.25, 0.25, 0.2652], ["Fe", "2a", 0.75, 0.25, 0], ["Sb", "2b", 0.75, 0.25, 0.5], ["Sb", "2c", 0.25, 0.25, 0.8367]], "relaxed_in": "r²SCAN", "starting_structure": "a calculated one from the Alexandria database"}, "ground_state": {"method": "r²SCAN", "program": "dft", "energy_above_hull_meV_per_atom": 108, "magnetic_order": "ferromagnetic", "kind_of_order_is_decided_in_this_method": false}, "notes_on_the_results": {"notes": ["The plasma frequency is 5.14 eV in the ab plane and 1.57 along c, with a root mean square of 4.29.", "The resistivity times λ is 16.8 × 10⁻¹⁶ Ω m² in the ab plane and 87.2 along c, with a harmonic mean of 23.0.", "The mean plasma frequency is 3.51 eV for the majority spin and 2.46 eV for the minority spin, which add in squares. In these sums the two spins have 0.08 and 0.31 states per eV and atom, with root-mean-square velocities of 11.7 and 4.19 × 10⁵ m/s. With one relaxation time, the current's spin polarisation is 34%, in favour of the majority spin.", "The remaining notes are on the crystal's structure and ground state.", "The magnetic order is undecided, since the lowest states are too close to rank with confidence."]}, "run_times": {"this_property": ["r²SCAN single point with band energies, 11 runs (8 atoms, 576 k-points, spin-polarised): from 19 s (bands at 50 k-points) to 71 s (bands at 702 k-points) on 16 vCPUs, summing to 7.8 min.", "BoltzTraP2, band interpolation and Boltzmann transport, 5 runs (8 atoms, 10 bands): from 9 s (50 irreducible k-points) to 29 s (1,768 irreducible k-points) on 4 vCPUs (AMD EPYC), summing to 74 s.", "Together these used 2.2 vCPU-hours."]}}